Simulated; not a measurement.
{"material": "amorphous W₅₃B₃₇N₅Ta₅", "nominal_atomic_percent": {"B": 37.0, "N": 5.0, "Ta": 5.0, "W": 53.0}, "how_its_cells_were_made": "The learned potential PET-MAD-S 1.6 cooled 6 melts of about 100 atoms (starting temperature 4400 to 4500 K) at 120 K/ps, with its pressure corrected to DFT's, to 45% of their starting temperature, and then to 300 K in a few ps. VASP, in r²SCAN at one k-point, without spin, then relaxed each glass's atoms and volume at 0 K. Springs keep nitrogen atoms from pairing while a cell is hot, so a real melt might lose that nitrogen as gas. So fast a quench leaves more disorder than a real glass has, and the composition may really crystallise or unmix.", "cell": "Number 1 of 6. One cell's values scatter about the glass's.", "atoms_in_the_cell": {"B": 36, "N": 5, "Ta": 5, "W": 52}, "structure": {"method": "A learned potential's quench, relaxed in r²SCAN by VASP.", "cubic_cell_side_angstrom": 10.635, "positions_angstrom": {"B": [[8.21, 9.52, 10.37], [9.08, 2.17, 5.79], [3.42, 0.57, 0.7], [7.43, 1.73, 9.07], [9.05, 9.8, 6.85], [2.1, 5.0, 6.82], [6.28, 3.6, 2.37], [0.65, 6.39, 2.72], [5.85, 9.44, 9.76], [3.9, 0.91, 8.1], [3.22, 9.57, 3.22], [0.6, 8.0, 1.81], [5.04, 3.63, 9.81], [0.99, 9.59, 8.57], [6.68, 10.05, 0.91], [0.21, 6.4, 9.06], [3.42, 0.18, 6.51], [9.26, 3.04, 0.96], [6.33, 0.02, 4.29], [7.58, 5.62, 0.58], [8.72, 2.34, 4.03], [8.93, 2.59, 9.42], [1.62, 9.48, 3.69], [8.99, 6.51, 8.52], [8.44, 6.74, 10.12], [3.81, 8.57, 7.26], [3.76, 2.49, 3.49], [1.16, 0.87, 8.63], [5.91, 7.31, 4.76], [0.4, 10.52, 4.15], [3.1, 7.58, 10.36], [2.07, 3.83, 0.55], [7.07, 6.43, 2.08], [2.04, 3.34, 3.81], [3.35, 6.98, 1.31], [9.91, 6.58, 5.45]], "N": [[0.33, 9.28, 1.18], [8.42, 8.79, 3.82], [5.5, 6.09, 7.48], [3.46, 5.84, 4.18], [6.57, 2.59, 6.34]], "Ta": [[6.41, 8.67, 2.96], [7.44, 6.22, 6.64], [1.95, 8.73, 5.97], [4.15, 6.64, 5.99], [7.25, 8.9, 5.72]], "W": [[10.43, 2.66, 7.61], [7.74, 8.58, 8.43], [1.23, 5.49, 4.77], [0.28, 4.14, 2.33], [3.6, 3.87, 5.27], [7.04, 1.56, 2.75], [8.87, 0.13, 4.58], [7.68, 0.83, 7.0], [4.53, 2.94, 1.31], [3.01, 4.82, 2.46], [10.25, 8.05, 7.28], [8.01, 3.59, 7.48], [6.77, 7.78, 0.39], [0.36, 0.2, 6.53], [5.5, 2.43, 8.07], [2.17, 7.27, 8.36], [2.58, 7.53, 3.22], [8.32, 1.02, 0.41], [3.06, 2.25, 9.73], [9.52, 0.17, 8.9], [4.59, 9.32, 5.11], [1.55, 4.48, 8.99], [3.88, 5.36, 10.47], [1.32, 6.2, 0.5], [3.22, 9.81, 9.36], [5.44, 10.1, 7.64], [9.31, 4.39, 5.01], [0.34, 2.37, 10.37], [5.49, 5.56, 3.39], [5.13, 1.54, 5.34], [6.69, 5.5, 9.12], [4.65, 0.47, 2.7], [6.76, 3.71, 4.64], [4.04, 4.68, 7.97], [8.91, 9.45, 1.83], [7.04, 3.41, 0.15], [1.19, 0.02, 0.15], [9.53, 4.77, 10.05], [10.05, 1.39, 2.32], [4.89, 7.51, 8.91], [10.2, 8.28, 10.09], [2.53, 0.74, 4.53], [9.38, 6.64, 1.61], [2.08, 1.97, 1.98], [10.44, 8.14, 4.03], [5.54, 0.97, 10.34], [8.03, 6.64, 4.08], [10.45, 5.31, 7.19], [0.38, 2.29, 4.64], [8.27, 4.41, 2.42], [4.35, 9.02, 0.97], [2.53, 2.29, 7.04]]}}, "density": {"method": "The volume that VASP's r²SCAN gave after the learned potential's quench.", "known_error": "Against 31 measured amorphous metals it was 3% high on average, and its root-mean-square error in a change was 9%.", "g_per_cm3": 15.1}, "resistivity": {"method": "Calculated by the Kubo–Greenwood formula, in r²SCAN without spin, by our plane-wave PAW DFT code, at 500 eV on a shifted 3×3×3 mesh. The formula's delta function is broadened to a half-width of 0.1 eV at 1/e of its height. The conductivity is averaged over the axes. The structure is VASP's relaxed one, with no thermal motion, so the temperature enters only by the Fermi function. Spin–orbit coupling, localisation beyond the cell, and a real sample's impurities, voids and surfaces are left out.", "known_error": "It narrowly missed our bar on 93 measured amorphous metals with under 40% of Mn, Fe and Co. It was about 10% low on average, and the root-mean-square error of the logarithm was 26% (32% among films), against 53% for one constant. By a split made afterwards, the 71 that are based on transition metals give 21% against 28%, with 83% of clearly different pairs in the right order, where our bar is 85%. All ten that measure over 300 µΩ cm came out at 0.4 to 0.7 of that. Only one of the 93 held nitrogen, and none was a boride or phosphide of an early transition metal.", "at_300_k_microohm_cm": 159.0, "at_other_broadenings_microohm_cm": {"0.05 eV": 179.0, "0.2 eV": 161.0, "0.4 eV": 160.0}, "notes_on_the_results": {"cautions": ["Among the checked alloys that were calculated at 100 to 200 µΩ cm, one constant did as well as this method (22%), so a small difference from another such alloy may not be real."]}}, "density_of_states": {"method": "Our sums over the same levels, in r²SCAN without spin, by our plane-wave PAW DFT code, each broadened by exp(−x²/s²) with s = 0.15 eV, and counting both spins.", "known_error": "It wasn't checked against measurements. A measured Sommerfeld coefficient is larger than the bare one, by the electrons' coupling to vibrations and spins.", "at_the_fermi_level_per_ev_and_atom": 0.41}, "run_times": ["r²SCAN ground state and Kubo–Greenwood sums in our DFT code (98 atoms): 159 s on 16 vCPUs (AMD EPYC)."]}